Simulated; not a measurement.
{"formula": "Nb5Te8", "space_group": "C2/m", "property": "electric field gradients and quadrupole couplings", "method": {"name": "r²SCAN+rVV10", "program": "dft", "known_error": "In our tests on 74 crystals, none a known magnet or with a U, 83 quadrupole couplings lay typically 10% from the measured ones, but small ones can be far off, and in four salts with nearly degenerate d orbitals Fe's Mössbauer splittings were mostly 1.6 to 3 times too large."}, "notes": ["The gradients are for atoms at rest. Vzz is the tensor's principal value of largest size. A coupling is the size of eQVzz/h, for the isotope's tabulated quadrupole moment Q (Stone, IAEA, INDC(NDS)-0833, 2021). A site's number counts its element's sites in the structure's order.", "Spin–orbit coupling is left out, which can move the gradients at and beside Te. In our tests it moved some heavy elements' by next to nothing, and Bi's in Bi₂Se₃ by over half.", "The gradients are those of the magnetic state, whose order, uneven filling of the orbitals or slight distortion can give a site a gradient or an asymmetry that the structure's symmetry forbids. Where it makes a site's atoms differ, the largest is given. An NQR line leaves out the hyperfine field of that order, which would split it.", "The remaining notes are on the crystal's structure and ground state.", "r²SCAN+rVV10 can give a metal moments that are too large, or that the real one lacks, and can choose the wrong order."], "caution": "Some of these results are doubtful; see the notes after them.", "values": {"sites": {"Nb1": {"Vzz_1e21_V_per_m2": 2.31, "asymmetry": 0.09, "Vzz_axis": "at 51° to its shortest bond (to Te)", "isotope": "93Nb", "quadrupole_coupling_size_MHz": 17.8, "highest_NQR_line_MHz": 2.97}, "Nb2": {"Vzz_1e21_V_per_m2": 2.93, "asymmetry": 0.02, "Vzz_axis": "at 87° to its shortest bond (to Te)", "isotope": "93Nb", "quadrupole_coupling_size_MHz": 22.7, "highest_NQR_line_MHz": 3.78}, "Nb3": {"Vzz_1e21_V_per_m2": -7.87, "asymmetry": 0.68, "Vzz_axis": "towards a neighbouring Te", "isotope": "93Nb", "quadrupole_coupling_size_MHz": 60.9, "highest_NQR_line_MHz": 9.76}, "Te1": {"Vzz_1e21_V_per_m2": -7.53, "asymmetry": 0.23}, "Te2": {"Vzz_1e21_V_per_m2": -7.41, "asymmetry": 0.62}, "Te3": {"Vzz_1e21_V_per_m2": -3.9, "asymmetry": 0.8}}}, "structure": {"cell": {"a": 13.298, "b": 7.754, "c": 9.219, "beta": 134.77}, "sites": [["Nb", "2a", 0, 0, 0], ["Nb", "4h", 0, 0.3096, 0.5], ["Nb", "4i", 0.2872, 0, 0.0667], ["Te", "4i", 0.013, 0, 0.3213], ["Te", "4i", 0.4239, 0, 0.6602], ["Te", "8j", 0.2067, 0.2595, 0.1728]], "relaxed_in": "r²SCAN+rVV10", "starting_structure": "a guess, made by putting other elements into another crystal's structure, and relaxing or resizing it with learned potentials"}, "ground_state": {"method": "r²SCAN+rVV10", "program": "dft", "energy_above_hull_meV_per_atom": 22, "magnetic_order": "ferromagnetic", "kind_of_order_is_decided_in_this_method": false}, "notes_on_the_results": {"notes": ["At Nb1, a coarser mesh of k-points changes the gradient by 6%.", "By Löwdin's projections, Nb1's d orbitals hold 4.27 electrons, and dxy + dx²−y² − (dxz + dyz)/2 − dz² is +0.09, with z along the axis of Vzz; Nb2's d orbitals hold 4.35 electrons, and dxy + dx²−y² − (dxz + dyz)/2 − dz² is +0.13, with z along the axis of Vzz; Nb3's d orbitals hold 4.29 electrons, and dxy + dx²−y² − (dxz + dyz)/2 − dz² is −0.28, with z along the axis of Vzz. These counts move charge from anions to cations, so they compare only between sites with like neighbours, and to about 0.03 electron. A positive imbalance makes Vzz more positive, but uneven p orbitals, which aren't counted, often outweigh it.", "At Te1, Te2 and Te3, a coarser mesh of k-points may change the gradient by up to a quarter, or by 0.04 × 10²¹ V/m² where it is small.", "Where the asymmetry is near 1, Vzz's sign and axis say little.", "The remaining notes are on the crystal's structure and ground state.", "The magnetic order is undecided, since the lowest states are too close to rank with confidence."]}, "run_times": {"this_property": ["r²SCAN+rVV10 single point with electric field gradients, 2 runs (13 atoms, spin-polarised): 66 s (256 k-points) and 2.2 min (576 k-points) on 16 vCPUs (AMD EPYC).", "r²SCAN+rVV10 single point (13 atoms, 256 k-points, spin-polarised): 73 s on 16 vCPUs (AMD EPYC).", "Together these used 72 vCPU-minutes."]}}